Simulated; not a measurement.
{"formula": "C12H24Br8Fe3N24", "space_group": "P-3", "property": "relaxed structure and formation energy", "method": {"name": "r²SCAN+rVV10", "program": "dft", "known_error": "On molecular and organic crystals with hydrogen in our tests, none with a Hubbard U, it put 14 formation energies 0.1 eV per atom below their measured enthalpies, and made volumes 5% too small, on average. Its competing phases and elements may have used any of our builds. Put on one zero, their energies agreed within 0.13 meV per atom in nine of ten, but about one magnetic run in fifty ended in another state."}, "notes": ["The hull is built from a list of measured and predicted phases of these elements, in the same method. Most of those were relaxed by a learned potential and then loosely by DFT, which in a few left the potential's cell as it was.", "In our tests the cohesive energies of 22 transition metals missed by 0.4 eV per atom on average, and a compound carries its elements' errors in proportion.", "The formation energy leaves out zero-point energy, which matters with so much hydrogen.", "The cohesive energy is relative to free atoms, and not to free molecules.", "An organic compound can lie far above the hull and still keep, since its bonds change only over high barriers.", "The groups are judged by their atoms' distances, and leave out bonds to metals.", "A label such as Fe1 counts that element's sites, in the structure's order.", "Our list of phases has no other structure of this formula, so none was compared.", "Without a U, the gap in r²SCAN+rVV10 of a compound with moments on an open d shell can be several times too narrow.", "r²SCAN+rVV10 can choose the wrong magnetic order, or give one to a crystal that really has none."], "caution": "Some of these results are doubtful; see the notes after them.", "values": {"formation_energy_eV_per_atom": -0.08, "energy_above_hull_meV_per_atom": 274, "cohesive_energy_eV_per_atom": 4.17, "band_gap_eV": 0.68, "gap_is_direct": false, "least_direct_gap_eV": 0.72, "density_g_per_cm3": 2.4, "volume_Å3_per_atom": 12.78, "magnetic_order": "antiferromagnetic", "kind_of_order_is_decided_in_this_method": false, "net_moment_μB_per_formula_unit": 0.0, "covalent_groups_of_non_metals_per_formula_unit": {"C2H4N4": 6}, "dimensions_of_bonding": 0, "is_polar": false, "nearest_neighbours_Å": {"C–H": 1.08, "N–N": 1.29, "C–N": 1.33, "Fe–N": 1.96, "Fe–Br": 2.33}, "neighbours": {"Fe1": "6 N at 1.96 Å [FeN₆ octahedron]", "Fe2": "4 Br (1 at 2.33 and 3 at 2.35 Å) [FeBr₄ tetrahedron]", "C1": "3 H at 1.09 Å and 1 N at 1.45 Å", "C2": "1 H at 1.08 Å and 2 N at 1.33 Å (N–C–N 108°)", "N1": "2 C at 1.33 and 1.45 Å and 1 N at 1.34 Å", "N2": "1 C at 1.33 Å, 1 N at 1.36 Å (C–N–N 106°) and 1 Fe at 1.96 Å", "N3 and N4": "2 N at 1.29 to 1.36 Å (107 to 110° apart)", "H1, H2, H3 and H4": "1 C at 1.08 to 1.09 Å", "Br1 and Br2": "1 Fe at 2.33 to 2.35 Å"}, "lowest_mixture_of_other_formulas": [{"formula": "NH4Br", "space_group": "P-43m", "share_of_atoms": 0.507, "formation_energy_eV_per_atom": -0.6, "structure_is_from": "the Materials Project"}, {"formula": "N2", "space_group": "P4_2/mnm", "share_of_atoms": 0.225, "formation_energy_eV_per_atom": -0.047, "structure_is_from": "the Materials Project"}, {"formula": "C", "share_of_atoms": 0.169}, {"formula": "FeN", "space_group": "F-43m", "share_of_atoms": 0.056, "formation_energy_eV_per_atom": -0.187, "structure_is_from": "the Materials Project"}, {"formula": "FeBr2", "space_group": "P-3m1", "share_of_atoms": 0.042, "formation_energy_eV_per_atom": -0.7, "structure_is_from": "the Materials Project"}], "energy_above_that_mixture_meV_per_atom": 274}, "structure": {"cell": {"a": 12.533, "c": 6.673}, "sites": [["Fe", "1a", 0, 0, 0], ["Fe", "2d", "1/3", "2/3", 0.0402], ["C", "6g", -0.0019, 0.3777, 0.4028], ["C", "6g", 0.0336, 0.8058, 0.7975], ["N", "6g", 0.0308, 0.2908, 0.321], ["N", "6g", 0.0348, 0.143, 0.1663], ["N", "6g", 0.0693, 0.8574, 0.2656], ["N", "6g", 0.1403, 0.3007, 0.3589], ["H", "6g", 0.0086, 0.3799, 0.5648], ["H", "6g", 0.0593, 0.468, 0.3384], ["H", "6g", 0.0972, 0.6534, 0.6361], ["H", "6g", 0.1256, 0.8357, 0.8498], ["Br", "2d", "1/3", "2/3", 0.3896], ["Br", "6g", 0.1548, 0.493, 0.9197]], "relaxed_in": "r²SCAN+rVV10", "before_relaxation": {"source": "a measured one from the Crystallography Open Database", "space_group": "P-3", "cell": {"a": 12.683, "c": 6.798}, "sites": [["Fe", "1a", 0, 0, 0], ["Fe", "2d", "1/3", "2/3", 0.0321], ["C", "6g", 0.0021, 0.3794, 0.3969], ["C", "6g", 0.0301, 0.8034, 0.7987], ["N", "6g", 0.0328, 0.291, 0.3184], ["N", "6g", 0.0351, 0.144, 0.167], ["N", "6g", 0.0691, 0.8586, 0.2656], ["N", "6g", 0.1404, 0.2992, 0.3573], ["H", "6g", 0.0113, 0.3835, 0.5402], ["H", "6g", 0.0566, 0.4597, 0.3401], ["H", "6g", 0.0824, 0.6457, 0.637], ["H", "6g", 0.109, 0.8289, 0.8495], ["Br", "2d", "1/3", "2/3", 0.374], ["Br", "6g", 0.1596, 0.4927, 0.9148]]}}, "measured": ["Measured at 104 K: a = 12.683 Å and c = 6.798 Å (Chem.Commun., 2012; COD 7108064). The relaxed volume is 4.2% smaller. In the measured cell, the relaxed fractional coordinates put every atom but H within 0.11 Å of its measured place, and every H within 0.19 Å. A measured place of H is often rough, above all where it was found with X-rays, which hardly see H and put it too near the atom that it is bonded to."], "notes_on_the_results": {"notes": ["DFT reaches this structure both by itself and after a learned potential has taken the relaxation's first steps. No distortion of lower symmetry was looked for, except any that an order of spins or orbitals brings, so the crystal may be unstable against one.", "The strongest bonds, judged by their lengths, form separate FeC₁₂N₂₄H₂₄ and FeBr₄ groups, and the shortest contact between those is H–H at 2.53 Å. That joins two of one kind of part, and not parts of different kinds. Between atoms other than H it is N–N at 3.06 Å.", "The formation energy is relative to ferromagnetic bcc Fe, graphite, N₂ molecules, H₂ molecules and solid Br₂.", "The magnetic order is undecided, since the lowest states are too close to rank with confidence.", "The band gap is indirect, from Γ to L. The least direct gap lies at L."]}, "run_times": {"relaxation_and_ground_state": ["The learned potential PET-OMat, first guess at the structure, which DFT may not use (71 atoms): 28 s on 4 vCPUs (AMD EPYC).", "r²SCAN+rVV10 single point, 6 runs (spin-polarised): from 97 s (71 atoms, 9 k-points) to 4.8 min (142 atoms, 18 k-points, light settings) on 16 vCPUs (Intel Xeon), summing to 18 min.", "r²SCAN+rVV10 relaxation, 4 runs (71 atoms, spin-polarised): from 49 s (24 k-points, 2 steps) to 2.4 min (24 k-points, 18 steps) on 16 vCPUs (Intel Xeon), summing to 5.5 min.", "r²SCAN+rVV10 single point, 13 runs: from 12 s (71 atoms, 16 k-points, light settings) to 4.2 min (142 atoms, 24 k-points, spin-polarised, light settings) on 16 vCPUs (Intel Xeon), summing to 12 min.", "r²SCAN+rVV10 relaxation (71 atoms, 24 k-points, spin-polarised, 9 steps): 15 min on 16 vCPUs (Intel Xeon).", "r²SCAN+rVV10 single point with band energies, 2 runs (71 atoms, 45 k-points, spin-polarised): 2.7 min (bands at 51 k-points) and 3.6 min (bands at 69 k-points) on 16 vCPUs (Intel Xeon).", "Together these used 15 vCPU-hours."]}}